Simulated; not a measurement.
{"formula": "CsNaHg2Br6", "space_group": "R-3", "property": "effective masses", "method": {"name": "r²SCAN+rVV10 without spin–orbit coupling or phonons, as the bare bands' conductivity masses, averaged over each edge's carriers at 300 K", "program": "The DFT code and BoltzTraP2 26.3.1", "known_error": "We have no test on bands as narrow as its holes', whose masses depend strongly on the functional, and whose real carriers often hop as small polarons, while in our tests the electrons' masses of 12 semiconductors were 8% off HSE06's."}, "notes": ["A carrier's mass is the harmonic mean over directions.", "The distance to the next band is the least at one k-point, among the states within 0.1 eV of the edge.", "Spin–orbit coupling on its heavy atoms can change the masses markedly.", "Spin–orbit coupling splits a degenerate valence top, and can make the holes' density-of-states mass lighter.", "Values are capped at 50 mₑ. A heavier mass is only rough, and the interpolation's noise can make it far too light.", "Coordinates of k are in the reciprocal axes of the conventional cell.", "The remaining notes are on the crystal's structure and ground state.", "The gap of a halide in r²SCAN+rVV10 is typically 25 to 35% too narrow, by our tests.", "With spin–orbit coupling a gap in r²SCAN+rVV10 is usually too narrow, so it needn't be nearer the real one than the gap without."], "caution": "The crystal's structure or ground state is in some doubt; see the notes after the results.", "structure": {"cell": {"a": 7.084, "c": 26.077}, "sites": [["Cs", "3a", 0, 0, 0], ["Na", "3b", 0, 0, 0.5], ["Hg", "6c", 0, 0, 0.1668], ["Br", "18f", 0.0015, 0.3442, 0.4384]], "relaxed_in": "r²SCAN+rVV10", "starting_structure": "a calculated one from the Alexandria database"}, "values": {"electron_mass_mₑ": 0.6, "electron_masses_by_direction_mₑ": {"in the ab plane": 0.52, "along c": 0.85}, "electron_density_of_states_mass_mₑ": 0.58, "effective_density_of_conduction_states_at_300_K_per_cm3": 1.1e+19, "conduction_bottom_at": "Γ", "distance_to_the_next_conduction_band_eV": 0.59, "hole_mass_mₑ": 3.8, "hole_masses_by_direction_mₑ": {"in the ab plane": 2.6, "along c": "over 50"}, "hole_density_of_states_mass_mₑ": 9.3, "effective_density_of_valence_states_at_300_K_per_cm3": 7.1e+20, "valence_top_at": "zone-boundary point k = (0, 0, 1.5)", "distance_to_the_next_valence_band_eV": 0.0}, "ground_state": {"method": "r²SCAN+rVV10", "program": "dft", "energy_above_hull_meV_per_atom": 49, "magnetic_order": "none"}, "notes_on_the_results": {"notes": ["Holes, whose edge lies at the zone-boundary point k = (0, 0, 1.5): 2.58 mₑ in the ab plane and 110 along c, with a harmonic mean of 3.82. Their density-of-states mass, with all bands and valleys, is 9.26 mₑ. Two bands meet at the edge, to within 5 meV.", "The remaining notes are on the crystal's structure and ground state.", "The crystal's relaxation moved far from the starting structure."]}, "run_times": {"this_property": ["r²SCAN+rVV10 single point with band energies, 5 runs (10 atoms, 25 k-points): from 6 s (bands at 35 k-points) to 46 s (bands at 320 k-points) on 16 vCPUs (Intel Xeon), summing to 1.7 min.", "BoltzTraP2, band interpolation and Boltzmann transport (10 atoms, 5 bands, 529 irreducible k-points): 4 s on 4 vCPUs (AMD EPYC).", "Together these used 27 vCPU-minutes."]}}